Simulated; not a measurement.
{"series": "A free film of HfO2 with faces that come from the fluorite cube's {110}, 8 layers of cations thick, at its crystal's own lattice, with 1 × (H2O taken up) on each face of the cell", "what_changes": "the phase and its face", "about": "These values are gathered from the members' own records, and the series may have further members that aren't given here. A pair of members is compared in the methods that have both. The methods disagree on it if two put it in opposite orders, each by more than any stated margin, and it's otherwise too close to tell if one is within that margin. Signs are counted likewise. A percentage is null where the mean size is within the margin. Agreement between methods doesn't show that they're right.", "quantities": [{"quantity": "the mean surface energy of its two faces, against free H2O at 0 K, in J/m²", "methods_and_checks": ["Single points, in VASP unless another code is named, on r²SCAN+rVV10 structures that the learned potential PET-MAD searched, at 0 K with static nuclei. One-shot HSE06 is HSE06's energy and levels on r²SCAN+rVV10's orbitals, without self-consistency. r²SCAN+rVV10's adsorption energies of water, with no vibrations, against 10 heats measured on oxides' powders: 39% off on average (our mark is 25%), and 10 are too large in size; the changes between them are 59% off (mark 50%), and 26 of 33 go the right way. This missed our marks. r²SCAN+rVV10's adsorption energies of water and ammonia, with no vibrations, against 6 from thermal desorption off single faces of TiO2 and MgO: 24% off on average (our mark is 25%), and 5 are too large in size; the changes between them are 40% off (mark 50%), and 6 of 6 go the right way. This met our marks. r²SCAN+rVV10's surface energies with water, against 7 measured on powders: 62% off on average (our mark is 25%), and 0 are too large in size; the changes between them are 92% off (mark 50%), and 13 of 17 go the right way. This missed our marks. A search with twice the effort, from another seed, found a lower form, by over 0.02 J/m², in 3 of 34 films with an ending or moved ions that keep their phase. The largest gain was 0.09 J/m², or 8% of their mean surface energy. The records give the forms so found, but a film with no such start may have missed as much."], "members": [{"member": "monoclinic (P2₁/c), (-101)", "r²SCAN+rVV10": 0.94, "r²SCAN": 0.73, "PBEsol": 0.683, "LDA": 0.787, "one-shot HSE06": 0.628}, {"member": "monoclinic (P2₁/c), (011)", "r²SCAN+rVV10": 0.926, "r²SCAN": 0.739, "PBEsol": 0.697, "LDA": 0.772, "one-shot HSE06": 0.653}, {"member": "monoclinic (P2₁/c), (110)", "r²SCAN+rVV10": 0.999, "r²SCAN": 0.819, "PBEsol": 0.724, "LDA": 0.759, "one-shot HSE06": 0.741}, {"member": "polar orthorhombic (Pca2₁), (011)", "note": "A film that we count as having left this phase is 0.11 J/m² lower in r²SCAN+rVV10. Its faces have over 11 μC/cm² of uncancelled charge. Any faces with which it leaves its phase are passed over, so its faces needn't be those that it has at other thicknesses. The bare film that its change counts from is only metastable, 0.36 J/m² over one that has left the phase, in r²SCAN+rVV10."}, {"member": "polar orthorhombic (Pca2₁), (101)", "note": "A film that we count as having left this phase is 0.08 J/m² lower in r²SCAN+rVV10. Its faces have over 11 μC/cm² of uncancelled charge. The bare film that its change counts from is only metastable, 0.27 J/m² over one that has left the phase, in r²SCAN+rVV10."}, {"member": "polar orthorhombic (Pca2₁), (110)", "r²SCAN+rVV10": 1.021, "r²SCAN": 0.821, "PBEsol": 0.755, "LDA": 0.819, "one-shot HSE06": 0.73}, {"member": "tetragonal (P4₂/nmc), (100)", "note": "A film that we count as having left this phase is 0.09 J/m² lower in r²SCAN+rVV10.", "r²SCAN+rVV10": 0.942, "r²SCAN": 0.726, "PBEsol": 0.662, "LDA": 0.768, "one-shot HSE06": 0.632}, {"member": "tetragonal (P4₂/nmc), (112)", "note": "A film that we count as having left this phase is 0.07 J/m² lower in r²SCAN+rVV10. The bare film that its change counts from is only metastable, 0.30 J/m² over one that has left the phase, in r²SCAN+rVV10.", "r²SCAN+rVV10": 0.891, "r²SCAN": 0.657, "PBEsol": 0.611, "LDA": 0.751, "one-shot HSE06": 0.543}], "agreement": {"margin": 0.02, "all methods": {"on_each_member's_sign": {"agree": 6, "disagree": 0}, "on_each_pair's_order": {"agree": 6, "disagree": 1, "too_close_to_tell": 8}}, "r²SCAN against r²SCAN+rVV10": {"on_each_member's_sign": {"agree": 6, "disagree": 0}, "on_each_pair's_order": {"agree": 11, "disagree": 0, "too_close_to_tell": 4}, "mean_difference": -0.204, "mean_absolute_difference_as_percent_of_the_mean_size": 21.5, "mean_absolute_difference_in_changes_between_members_as_percent_of_their_mean_size": 42.1}, "PBEsol against r²SCAN+rVV10": {"on_each_member's_sign": {"agree": 6, "disagree": 0}, "on_each_pair's_order": {"agree": 12, "disagree": 0, "too_close_to_tell": 3}, "mean_difference": -0.264, "mean_absolute_difference_as_percent_of_the_mean_size": 27.7, "mean_absolute_difference_in_changes_between_members_as_percent_of_their_mean_size": 38.2}, "LDA against r²SCAN+rVV10": {"on_each_member's_sign": {"agree": 6, "disagree": 0}, "on_each_pair's_order": {"agree": 7, "disagree": 1, "too_close_to_tell": 7}, "mean_difference": -0.177, "mean_absolute_difference_as_percent_of_the_mean_size": 18.6, "mean_absolute_difference_in_changes_between_members_as_percent_of_their_mean_size": 76.6}, "one-shot HSE06 against r²SCAN+rVV10": {"on_each_member's_sign": {"agree": 6, "disagree": 0}, "on_each_pair's_order": {"agree": 11, "disagree": 0, "too_close_to_tell": 4}, "mean_difference": -0.299, "mean_absolute_difference_as_percent_of_the_mean_size": 31.3, "mean_absolute_difference_in_changes_between_members_as_percent_of_their_mean_size": 67.3}}}, {"quantity": "the film's energy over the compound's usual crystal, against free H2O at 0 K, in meV per cation", "methods_and_checks": ["Single points, in VASP unless another code is named, on r²SCAN+rVV10 structures that the learned potential PET-MAD searched, at 0 K with static nuclei. One-shot HSE06 is HSE06's energy and levels on r²SCAN+rVV10's orbitals, without self-consistency. r²SCAN+rVV10's adsorption energies of water, with no vibrations, against 10 heats measured on oxides' powders: 39% off on average (our mark is 25%), and 10 are too large in size; the changes between them are 59% off (mark 50%), and 26 of 33 go the right way. This missed our marks. r²SCAN+rVV10's adsorption energies of water and ammonia, with no vibrations, against 6 from thermal desorption off single faces of TiO2 and MgO: 24% off on average (our mark is 25%), and 5 are too large in size; the changes between them are 40% off (mark 50%), and 6 of 6 go the right way. This met our marks. r²SCAN+rVV10's surface energies with water, against 7 measured on powders: 62% off on average (our mark is 25%), and 0 are too large in size; the changes between them are 92% off (mark 50%), and 13 of 17 go the right way. This missed our marks. A search with twice the effort, from another seed, found a lower form, by over 0.02 J/m², in 3 of 34 films with an ending or moved ions that keep their phase. The largest gain was 0.09 J/m², or 8% of their mean surface energy. The records give the forms so found, but a film with no such start may have missed as much."], "members": [{"member": "monoclinic (P2₁/c), (-101)", "r²SCAN+rVV10": 254.3, "r²SCAN": 197.6, "PBEsol": 184.8, "LDA": 213.1, "one-shot HSE06": 169.9}, {"member": "monoclinic (P2₁/c), (011)", "r²SCAN+rVV10": 269.4, "r²SCAN": 214.9, "PBEsol": 202.7, "LDA": 224.4, "one-shot HSE06": 189.8}, {"member": "monoclinic (P2₁/c), (110)", "r²SCAN+rVV10": 295.3, "r²SCAN": 242.1, "PBEsol": 214.0, "LDA": 224.2, "one-shot HSE06": 219.0}, {"member": "polar orthorhombic (Pca2₁), (011)", "note": "A film that we count as having left this phase is 0.11 J/m² lower in r²SCAN+rVV10. Its faces have over 11 μC/cm² of uncancelled charge. Any faces with which it leaves its phase are passed over, so its faces needn't be those that it has at other thicknesses. The bare film that its change counts from is only metastable, 0.36 J/m² over one that has left the phase, in r²SCAN+rVV10.", "r²SCAN+rVV10": 403.4, "r²SCAN": 358.8, "PBEsol": 333.2, "LDA": 345.9, "one-shot HSE06": 340.2}, {"member": "polar orthorhombic (Pca2₁), (101)", "note": "A film that we count as having left this phase is 0.08 J/m² lower in r²SCAN+rVV10. Its faces have over 11 μC/cm² of uncancelled charge. The bare film that its change counts from is only metastable, 0.27 J/m² over one that has left the phase, in r²SCAN+rVV10.", "r²SCAN+rVV10": 397.6, "r²SCAN": 350.7, "PBEsol": 329.5, "LDA": 346.5, "one-shot HSE06": 327.1}, {"member": "polar orthorhombic (Pca2₁), (110)", "r²SCAN+rVV10": 335.5, "r²SCAN": 295.5, "PBEsol": 274.9, "LDA": 281.7, "one-shot HSE06": 279.6}, {"member": "tetragonal (P4₂/nmc), (100)", "note": "A film that we count as having left this phase is 0.09 J/m² lower in r²SCAN+rVV10.", "r²SCAN+rVV10": 397.9, "r²SCAN": 355.8, "PBEsol": 324.7, "LDA": 334.8, "one-shot HSE06": 336.8}, {"member": "tetragonal (P4₂/nmc), (112)", "note": "A film that we count as having left this phase is 0.07 J/m² lower in r²SCAN+rVV10. The bare film that its change counts from is only metastable, 0.30 J/m² over one that has left the phase, in r²SCAN+rVV10.", "r²SCAN+rVV10": 380.5, "r²SCAN": 333.9, "PBEsol": 308.3, "LDA": 327.7, "one-shot HSE06": 309.4}], "agreement": {"margin": 3.0, "all methods": {"on_each_member's_sign": {"agree": 8, "disagree": 0}, "on_each_pair's_order": {"agree": 24, "disagree": 1, "too_close_to_tell": 3}}, "r²SCAN against r²SCAN+rVV10": {"on_each_member's_sign": {"agree": 8, "disagree": 0}, "on_each_pair's_order": {"agree": 26, "disagree": 0, "too_close_to_tell": 2}, "mean_difference": -48.1, "mean_absolute_difference_as_percent_of_the_mean_size": 14.1, "mean_absolute_difference_in_changes_between_members_as_percent_of_their_mean_size": 10.1}, "PBEsol against r²SCAN+rVV10": {"on_each_member's_sign": {"agree": 8, "disagree": 0}, "on_each_pair's_order": {"agree": 27, "disagree": 0, "too_close_to_tell": 1}, "mean_difference": -70.2, "mean_absolute_difference_as_percent_of_the_mean_size": 20.5, "mean_absolute_difference_in_changes_between_members_as_percent_of_their_mean_size": 9.3}, "LDA against r²SCAN+rVV10": {"on_each_member's_sign": {"agree": 8, "disagree": 0}, "on_each_pair's_order": {"agree": 25, "disagree": 0, "too_close_to_tell": 3}, "mean_difference": -54.5, "mean_absolute_difference_as_percent_of_the_mean_size": 15.9, "mean_absolute_difference_in_changes_between_members_as_percent_of_their_mean_size": 15.7}, "one-shot HSE06 against r²SCAN+rVV10": {"on_each_member's_sign": {"agree": 8, "disagree": 0}, "on_each_pair's_order": {"agree": 27, "disagree": 0, "too_close_to_tell": 1}, "mean_difference": -70.3, "mean_absolute_difference_as_percent_of_the_mean_size": 20.6, "mean_absolute_difference_in_changes_between_members_as_percent_of_their_mean_size": 16.3}}}, {"quantity": "the film's gap, in eV", "methods_and_checks": ["Single points, in VASP unless another code is named, on r²SCAN+rVV10 structures that the learned potential PET-MAD searched, at 0 K with static nuclei. One-shot HSE06 is HSE06's energy and levels on r²SCAN+rVV10's orbitals, without self-consistency. The crystals' ionisation energies in HSE06, one-shot or self-consistent, against 9 from photoemission on oxides and GaN: 7% off on average (our mark is 10%), and 3 are too large in size; the changes between them are 71% off (mark 50%), and 24 of 27 go the right way. This missed our marks. A search with twice the effort, from another seed, found a lower form, by over 0.02 J/m², in 3 of 34 films with an ending or moved ions that keep their phase. The largest gain was 0.09 J/m², or 8% of their mean surface energy. The records give the forms so found, but a film with no such start may have missed as much. With hydrogen on the faces, the levels depend on which of several nearly tied arrangements is lowest. In 33 of our first 94 watered films with several forms, those within 0.1 eV of each other differed by over 0.5 eV in the vacuum's step, and by up to 1.9 eV, or 30% of an ionisation energy. One-shot gaps are wider than self-consistent ones by 10% in TiO2, 32% in CeO2, and within 5% of them in our other compounds that had both."], "members": [{"member": "monoclinic (P2₁/c), (-101)", "r²SCAN+rVV10": 4.67, "one-shot HSE06": 5.9}, {"member": "monoclinic (P2₁/c), (011)", "r²SCAN+rVV10": 4.69, "one-shot HSE06": 5.91}, {"member": "monoclinic (P2₁/c), (110)", "r²SCAN+rVV10": 4.58, "one-shot HSE06": 5.82}, {"member": "polar orthorhombic (Pca2₁), (011)", "note": "A film that we count as having left this phase is 0.11 J/m² lower in r²SCAN+rVV10. Its faces have over 11 μC/cm² of uncancelled charge. Any faces with which it leaves its phase are passed over, so its faces needn't be those that it has at other thicknesses. The bare film that its change counts from is only metastable, 0.36 J/m² over one that has left the phase, in r²SCAN+rVV10.", "r²SCAN+rVV10": 3.14, "one-shot HSE06": 4.37}, {"member": "polar orthorhombic (Pca2₁), (101)", "note": "A film that we count as having left this phase is 0.08 J/m² lower in r²SCAN+rVV10. Its faces have over 11 μC/cm² of uncancelled charge. The bare film that its change counts from is only metastable, 0.27 J/m² over one that has left the phase, in r²SCAN+rVV10.", "r²SCAN+rVV10": 3.3, "one-shot HSE06": 4.37}, {"member": "polar orthorhombic (Pca2₁), (110)", "r²SCAN+rVV10": 4.7, "one-shot HSE06": 5.88}, {"member": "tetragonal (P4₂/nmc), (100)", "note": "A film that we count as having left this phase is 0.09 J/m² lower in r²SCAN+rVV10.", "r²SCAN+rVV10": 4.71, "one-shot HSE06": 5.86}, {"member": "tetragonal (P4₂/nmc), (112)", "note": "A film that we count as having left this phase is 0.07 J/m² lower in r²SCAN+rVV10. The bare film that its change counts from is only metastable, 0.30 J/m² over one that has left the phase, in r²SCAN+rVV10.", "r²SCAN+rVV10": 4.81, "one-shot HSE06": 6.09}], "agreement": {"margin": 0.05, "one-shot HSE06 against r²SCAN+rVV10": {"on_each_member's_sign": {"agree": 8, "disagree": 0}, "on_each_pair's_order": {"agree": 20, "disagree": 0, "too_close_to_tell": 8}, "mean_difference": 1.2, "mean_absolute_difference_as_percent_of_the_mean_size": 27.7, "mean_absolute_difference_in_changes_between_members_as_percent_of_their_mean_size": 10.9}}}, {"quantity": "the crystal's ionisation energy through the film's faces, as their mean, in eV", "methods_and_checks": ["Single points, in VASP unless another code is named, on r²SCAN+rVV10 structures that the learned potential PET-MAD searched, at 0 K with static nuclei. One-shot HSE06 is HSE06's energy and levels on r²SCAN+rVV10's orbitals, without self-consistency. The crystals' ionisation energies in HSE06, one-shot or self-consistent, against 9 from photoemission on oxides and GaN: 7% off on average (our mark is 10%), and 3 are too large in size; the changes between them are 71% off (mark 50%), and 24 of 27 go the right way. This missed our marks. A search with twice the effort, from another seed, found a lower form, by over 0.02 J/m², in 3 of 34 films with an ending or moved ions that keep their phase. The largest gain was 0.09 J/m², or 8% of their mean surface energy. The records give the forms so found, but a film with no such start may have missed as much. With hydrogen on the faces, the levels depend on which of several nearly tied arrangements is lowest. In 33 of our first 94 watered films with several forms, those within 0.1 eV of each other differed by over 0.5 eV in the vacuum's step, and by up to 1.9 eV, or 30% of an ionisation energy. One-shot gaps are wider than self-consistent ones by 10% in TiO2, 32% in CeO2, and within 5% of them in our other compounds that had both."], "members": [{"member": "monoclinic (P2₁/c), (-101)", "r²SCAN+rVV10": 6.99, "one-shot HSE06": 7.72}, {"member": "monoclinic (P2₁/c), (011)", "r²SCAN+rVV10": 6.21, "one-shot HSE06": 6.95}, {"member": "monoclinic (P2₁/c), (110)", "r²SCAN+rVV10": 6.92, "one-shot HSE06": 7.66}, {"member": "polar orthorhombic (Pca2₁), (011)", "note": "A film that we count as having left this phase is 0.11 J/m² lower in r²SCAN+rVV10. Its faces have over 11 μC/cm² of uncancelled charge. Any faces with which it leaves its phase are passed over, so its faces needn't be those that it has at other thicknesses. The bare film that its change counts from is only metastable, 0.36 J/m² over one that has left the phase, in r²SCAN+rVV10."}, {"member": "polar orthorhombic (Pca2₁), (101)", "note": "A film that we count as having left this phase is 0.08 J/m² lower in r²SCAN+rVV10. Its faces have over 11 μC/cm² of uncancelled charge. The bare film that its change counts from is only metastable, 0.27 J/m² over one that has left the phase, in r²SCAN+rVV10."}, {"member": "polar orthorhombic (Pca2₁), (110)", "r²SCAN+rVV10": 6.51, "one-shot HSE06": 7.27}, {"member": "tetragonal (P4₂/nmc), (100)", "note": "A film that we count as having left this phase is 0.09 J/m² lower in r²SCAN+rVV10.", "r²SCAN+rVV10": 7.33, "one-shot HSE06": 8.04}, {"member": "tetragonal (P4₂/nmc), (112)", "note": "A film that we count as having left this phase is 0.07 J/m² lower in r²SCAN+rVV10. The bare film that its change counts from is only metastable, 0.30 J/m² over one that has left the phase, in r²SCAN+rVV10.", "r²SCAN+rVV10": 7.83, "one-shot HSE06": 8.54}], "agreement": {"margin": 0.05, "one-shot HSE06 against r²SCAN+rVV10": {"on_each_member's_sign": {"agree": 6, "disagree": 0}, "on_each_pair's_order": {"agree": 15, "disagree": 0}, "mean_difference": 0.732, "mean_absolute_difference_as_percent_of_the_mean_size": 10.5, "mean_absolute_difference_in_changes_between_members_as_percent_of_their_mean_size": 3.3}}}, {"quantity": "the energy of the change from the bare film, against free H2O at 0 K, in eV for each (H2O taken up)", "methods_and_checks": ["Single points, in VASP unless another code is named, on r²SCAN+rVV10 structures that the learned potential PET-MAD searched, at 0 K with static nuclei. One-shot HSE06 is HSE06's energy and levels on r²SCAN+rVV10's orbitals, without self-consistency. r²SCAN+rVV10's adsorption energies of water, with no vibrations, against 10 heats measured on oxides' powders: 39% off on average (our mark is 25%), and 10 are too large in size; the changes between them are 59% off (mark 50%), and 26 of 33 go the right way. This missed our marks. r²SCAN+rVV10's adsorption energies of water and ammonia, with no vibrations, against 6 from thermal desorption off single faces of TiO2 and MgO: 24% off on average (our mark is 25%), and 5 are too large in size; the changes between them are 40% off (mark 50%), and 6 of 6 go the right way. This met our marks. r²SCAN+rVV10's surface energies with water, against 7 measured on powders: 62% off on average (our mark is 25%), and 0 are too large in size; the changes between them are 92% off (mark 50%), and 13 of 17 go the right way. This missed our marks. A search with twice the effort, from another seed, found a lower form, by over 0.02 J/m², in 3 of 34 films with an ending or moved ions that keep their phase. The largest gain was 0.09 J/m², or 8% of their mean surface energy. The records give the forms so found, but a film with no such start may have missed as much."], "members": [{"member": "monoclinic (P2₁/c), (-101)", "r²SCAN+rVV10": -1.972, "r²SCAN": -1.917, "PBEsol": -1.76, "LDA": -2.005, "one-shot HSE06": -1.83}, {"member": "monoclinic (P2₁/c), (011)", "r²SCAN+rVV10": -2.46, "r²SCAN": -2.357, "PBEsol": -2.181, "LDA": -2.468, "one-shot HSE06": -2.237}, {"member": "monoclinic (P2₁/c), (110)", "r²SCAN+rVV10": -2.13, "r²SCAN": -1.993, "PBEsol": -1.904, "LDA": -2.27, "one-shot HSE06": -1.831}, {"member": "polar orthorhombic (Pca2₁), (011)", "note": "A film that we count as having left this phase is 0.11 J/m² lower in r²SCAN+rVV10. Its faces have over 11 μC/cm² of uncancelled charge. Any faces with which it leaves its phase are passed over, so its faces needn't be those that it has at other thicknesses. The bare film that its change counts from is only metastable, 0.36 J/m² over one that has left the phase, in r²SCAN+rVV10.", "r²SCAN+rVV10": -2.129, "r²SCAN": -1.999, "PBEsol": -1.878, "LDA": -2.21, "one-shot HSE06": -1.865}, {"member": "polar orthorhombic (Pca2₁), (101)", "note": "A film that we count as having left this phase is 0.08 J/m² lower in r²SCAN+rVV10. Its faces have over 11 μC/cm² of uncancelled charge. The bare film that its change counts from is only metastable, 0.27 J/m² over one that has left the phase, in r²SCAN+rVV10.", "r²SCAN+rVV10": -2.561, "r²SCAN": -2.454, "PBEsol": -2.319, "LDA": -2.628, "one-shot HSE06": -2.345}, {"member": "polar orthorhombic (Pca2₁), (110)", "r²SCAN+rVV10": -2.396, "r²SCAN": -2.28, "PBEsol": -2.111, "LDA": -2.4, "one-shot HSE06": -2.146}, {"member": "tetragonal (P4₂/nmc), (112)", "note": "A film that we count as having left this phase is 0.07 J/m² lower in r²SCAN+rVV10. The bare film that its change counts from is only metastable, 0.30 J/m² over one that has left the phase, in r²SCAN+rVV10.", "r²SCAN+rVV10": -2.716, "r²SCAN": -2.672, "PBEsol": -2.479, "LDA": -2.636, "one-shot HSE06": -2.611}], "agreement": {"margin": 0.03, "all methods": {"on_each_member's_sign": {"agree": 7, "disagree": 0}, "on_each_pair's_order": {"agree": 18, "disagree": 1, "too_close_to_tell": 2}}, "r²SCAN against r²SCAN+rVV10": {"on_each_member's_sign": {"agree": 7, "disagree": 0}, "on_each_pair's_order": {"agree": 20, "disagree": 0, "too_close_to_tell": 1}, "mean_difference": 0.0989, "mean_absolute_difference_as_percent_of_the_mean_size": 4.2, "mean_absolute_difference_in_changes_between_members_as_percent_of_their_mean_size": 12.9}, "PBEsol against r²SCAN+rVV10": {"on_each_member's_sign": {"agree": 7, "disagree": 0}, "on_each_pair's_order": {"agree": 20, "disagree": 0, "too_close_to_tell": 1}, "mean_difference": 0.247, "mean_absolute_difference_as_percent_of_the_mean_size": 10.6, "mean_absolute_difference_in_changes_between_members_as_percent_of_their_mean_size": 9.9}, "LDA against r²SCAN+rVV10": {"on_each_member's_sign": {"agree": 7, "disagree": 0}, "on_each_pair's_order": {"agree": 19, "disagree": 0, "too_close_to_tell": 2}, "mean_difference": -0.0361, "mean_absolute_difference_as_percent_of_the_mean_size": 2.5, "mean_absolute_difference_in_changes_between_members_as_percent_of_their_mean_size": 25.5}, "one-shot HSE06 against r²SCAN+rVV10": {"on_each_member's_sign": {"agree": 7, "disagree": 0}, "on_each_pair's_order": {"agree": 19, "disagree": 0, "too_close_to_tell": 2}, "mean_difference": 0.214, "mean_absolute_difference_as_percent_of_the_mean_size": 9.2, "mean_absolute_difference_in_changes_between_members_as_percent_of_their_mean_size": 25.1}}}, {"quantity": "the mean surface stress, in N/m", "methods_and_checks": ["Single points, in VASP unless another code is named, on r²SCAN+rVV10 structures that the learned potential PET-MAD searched, at 0 K with static nuclei. One-shot HSE06 is HSE06's energy and levels on r²SCAN+rVV10's orbitals, without self-consistency. It hasn't been checked against measurements. A search with twice the effort, from another seed, found a lower form, by over 0.02 J/m², in 3 of 34 films with an ending or moved ions that keep their phase. The largest gain was 0.09 J/m², or 8% of their mean surface energy. The records give the forms so found, but a film with no such start may have missed as much."], "members": [{"member": "monoclinic (P2₁/c), (-101)", "r²SCAN+rVV10": 1.28}, {"member": "monoclinic (P2₁/c), (011)", "r²SCAN+rVV10": 0.06}, {"member": "monoclinic (P2₁/c), (110)", "r²SCAN+rVV10": -0.75}, {"member": "polar orthorhombic (Pca2₁), (011)", "note": "A film that we count as having left this phase is 0.11 J/m² lower in r²SCAN+rVV10. Its faces have over 11 μC/cm² of uncancelled charge. Any faces with which it leaves its phase are passed over, so its faces needn't be those that it has at other thicknesses. The bare film that its change counts from is only metastable, 0.36 J/m² over one that has left the phase, in r²SCAN+rVV10."}, {"member": "polar orthorhombic (Pca2₁), (101)", "note": "A film that we count as having left this phase is 0.08 J/m² lower in r²SCAN+rVV10. Its faces have over 11 μC/cm² of uncancelled charge. The bare film that its change counts from is only metastable, 0.27 J/m² over one that has left the phase, in r²SCAN+rVV10."}, {"member": "polar orthorhombic (Pca2₁), (110)", "r²SCAN+rVV10": -0.5}, {"member": "tetragonal (P4₂/nmc), (100)", "note": "A film that we count as having left this phase is 0.09 J/m² lower in r²SCAN+rVV10.", "r²SCAN+rVV10": 0.84}, {"member": "tetragonal (P4₂/nmc), (112)", "note": "A film that we count as having left this phase is 0.07 J/m² lower in r²SCAN+rVV10. The bare film that its change counts from is only metastable, 0.30 J/m² over one that has left the phase, in r²SCAN+rVV10.", "r²SCAN+rVV10": 0.56}]}, {"quantity": "the vacuum's level beside the polarisation's negative face, over that beside its positive one, in eV", "methods_and_checks": ["Single points, in VASP unless another code is named, on r²SCAN+rVV10 structures that the learned potential PET-MAD searched, at 0 K with static nuclei. One-shot HSE06 is HSE06's energy and levels on r²SCAN+rVV10's orbitals, without self-consistency. It hasn't been checked against measurements. A search with twice the effort, from another seed, found a lower form, by over 0.02 J/m², in 3 of 34 films with an ending or moved ions that keep their phase. The largest gain was 0.09 J/m², or 8% of their mean surface energy. The records give the forms so found, but a film with no such start may have missed as much. With hydrogen on the faces, the levels depend on which of several nearly tied arrangements is lowest. In 33 of our first 94 watered films with several forms, those within 0.1 eV of each other differed by over 0.5 eV in the vacuum's step, and by up to 1.9 eV, or 30% of an ionisation energy."], "members": [{"member": "polar orthorhombic (Pca2₁), (011)", "note": "A film that we count as having left this phase is 0.11 J/m² lower in r²SCAN+rVV10. Its faces have over 11 μC/cm² of uncancelled charge. Any faces with which it leaves its phase are passed over, so its faces needn't be those that it has at other thicknesses. The bare film that its change counts from is only metastable, 0.36 J/m² over one that has left the phase, in r²SCAN+rVV10.", "r²SCAN+rVV10": 2.39, "r²SCAN": 2.4, "PBEsol": 2.18, "LDA": 2.17}, {"member": "polar orthorhombic (Pca2₁), (101)", "note": "A film that we count as having left this phase is 0.08 J/m² lower in r²SCAN+rVV10. Its faces have over 11 μC/cm² of uncancelled charge. The bare film that its change counts from is only metastable, 0.27 J/m² over one that has left the phase, in r²SCAN+rVV10.", "r²SCAN+rVV10": 2.26, "r²SCAN": 2.27, "PBEsol": 2.05, "LDA": 2.0}], "agreement": {"margin": 0.05, "all methods": {"on_each_member's_sign": {"agree": 2, "disagree": 0}, "on_each_pair's_order": {"agree": 1, "disagree": 0}}, "r²SCAN against r²SCAN+rVV10": {"on_each_member's_sign": {"agree": 2, "disagree": 0}, "on_each_pair's_order": {"agree": 1, "disagree": 0}, "mean_difference": 0.01, "mean_absolute_difference_as_percent_of_the_mean_size": 0.4, "mean_absolute_difference_in_changes_between_members_as_percent_of_their_mean_size": 0.0}, "PBEsol against r²SCAN+rVV10": {"on_each_member's_sign": {"agree": 2, "disagree": 0}, "on_each_pair's_order": {"agree": 1, "disagree": 0}, "mean_difference": -0.21, "mean_absolute_difference_as_percent_of_the_mean_size": 9.0, "mean_absolute_difference_in_changes_between_members_as_percent_of_their_mean_size": 0.0}, "LDA against r²SCAN+rVV10": {"on_each_member's_sign": {"agree": 2, "disagree": 0}, "on_each_pair's_order": {"agree": 1, "disagree": 0}, "mean_difference": -0.24, "mean_absolute_difference_as_percent_of_the_mean_size": 10.3, "mean_absolute_difference_in_changes_between_members_as_percent_of_their_mean_size": 30.8}}}, {"quantity": "the polar shift in the film's middle, as a percentage of the crystal's", "methods_and_checks": ["Single points, in VASP unless another code is named, on r²SCAN+rVV10 structures that the learned potential PET-MAD searched, at 0 K with static nuclei. One-shot HSE06 is HSE06's energy and levels on r²SCAN+rVV10's orbitals, without self-consistency. It hasn't been checked against measurements. A search with twice the effort, from another seed, found a lower form, by over 0.02 J/m², in 3 of 34 films with an ending or moved ions that keep their phase. The largest gain was 0.09 J/m², or 8% of their mean surface energy. The records give the forms so found, but a film with no such start may have missed as much. With hydrogen on the faces, the levels depend on which of several nearly tied arrangements is lowest. In 33 of our first 94 watered films with several forms, those within 0.1 eV of each other differed by over 0.5 eV in the vacuum's step, and by up to 1.9 eV, or 30% of an ionisation energy."], "members": [{"member": "polar orthorhombic (Pca2₁), (011)", "note": "A film that we count as having left this phase is 0.11 J/m² lower in r²SCAN+rVV10. Its faces have over 11 μC/cm² of uncancelled charge. Any faces with which it leaves its phase are passed over, so its faces needn't be those that it has at other thicknesses. The bare film that its change counts from is only metastable, 0.36 J/m² over one that has left the phase, in r²SCAN+rVV10.", "r²SCAN+rVV10": 65.0}, {"member": "polar orthorhombic (Pca2₁), (101)", "note": "A film that we count as having left this phase is 0.08 J/m² lower in r²SCAN+rVV10. Its faces have over 11 μC/cm² of uncancelled charge. The bare film that its change counts from is only metastable, 0.27 J/m² over one that has left the phase, in r²SCAN+rVV10.", "r²SCAN+rVV10": 49.0}, {"member": "polar orthorhombic (Pca2₁), (110)", "r²SCAN+rVV10": 95.0}]}]}